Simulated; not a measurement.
{"formula": "Na3SmBr6", "space_group": "R-3", "property": "Seebeck coefficient against doping and temperature", "of": {"carriers": "holes"}, "method": {"name": "Boltzmann equation at a constant relaxation time, on r²SCAN's bands with spin–orbit coupling and without rVV10", "program": "VASP 6.6.1 and BoltzTraP2 26.3.1", "known_error": "In our only tests with gaps over 1 eV in r²SCAN, on three oxides and TiCoSb, whose gaps reach 2.2 eV, it fell short of all 14 measured coefficients, typically by a third."}, "notes": ["The bands are VASP's, with its own PAW files, since our DFT code can't give spin–orbit coupling with the PAW files that we made to hold 4f in the core. So their gap without the coupling can differ from the ground state's.", "BoltzTraP2 interpolated the bands from 66 k-points that symmetry leaves distinct, and misses further points near the edges by about 1 meV.", "Each mass is that of one parabolic band with as many holes and the same conductivity or Seebeck coefficient.", "The values without an axis are for grains of all orientations side by side.", "While one sign of carrier conducts, the coefficient depends on how the relaxation time changes with energy, and not on its length. The second set of values has scattering in proportion to the density of states, which in doped crystals missed measurements by more, nearly always falling short, and sometimes had the wrong sign.", "Doping only moves the Fermi level in the static crystal's bands, which is crude at 10²¹ per cm³. Phonon drag and polarons are left out, and whether the crystal can be so doped or so heated isn't calculated.", "The remaining notes are on the crystal's structure and ground state.", "Sm is calculated as trivalent, with its 4f electrons held in the core, so their moment and levels are left out. Its PAW file is pslibrary's, regenerated with an added f projector that was set by agreement with VASP.", "Sm's empty 4f level may really lie below the conduction band, and narrow the gap.", "The gap in r²SCAN+rVV10 is usually too narrow, unless a real 4f level lies inside it."], "caution": "Some of these results are doubtful; see the notes after them.", "structure": {"cell": {"a": 7.297, "c": 20.157}, "sites": [["Na", "3a", 0, 0, 0], ["Na", "6c", 0, 0, 0.3116], ["Sm", "3b", 0, 0, 0.5], ["Br", "18f", 0.0137, 0.3646, 0.252]], "relaxed_in": "r²SCAN+rVV10", "starting_structure": "a calculated one from the Open Quantum Materials Database"}, "values": {"net_doping_per_cm3": [1e+18, 1e+19, 1e+20, 1e+21], "seebeck_coefficient_microvolt_per_K": {"300 K": [665, 467, 273, 97], "600 K": [742, 543, 346, 153], "900 K": [786, 588, 390, 194]}, "seebeck_coefficient_with_scattering_by_density_of_states_microvolt_per_K": {"300 K": [590, 393, 206, 46], "600 K": [686, 487, 290, 101], "900 K": [738, 540, 342, 146]}, "seebeck_coefficient_by_axis_microvolt_per_K": {"a": {"300 K": [667, 469, 274, 99], "600 K": [742, 544, 346, 153], "900 K": [783, 585, 386, 190]}, "c": {"300 K": [661, 463, 269, 91], "600 K": [740, 541, 344, 152], "900 K": [793, 595, 397, 204]}}, "conductivity_over_relaxation_time_1e18_per_ohm_m_s": {"300 K": [0.0087, 0.087, 0.86, 7.2], "600 K": [0.0057, 0.057, 0.56, 4.6], "900 K": [0.0036, 0.036, 0.36, 3.1]}, "conductivity_over_relaxation_time_by_axis_1e18_per_ohm_m_s": {"a": {"300 K": [0.0093, 0.093, 0.91, 7.7], "600 K": [0.0061, 0.061, 0.6, 5.0], "900 K": [0.0039, 0.039, 0.38, 3.3]}, "c": {"300 K": [0.0076, 0.076, 0.75, 6.1], "600 K": [0.0048, 0.048, 0.47, 3.9], "900 K": [0.0031, 0.031, 0.3, 2.7]}}, "fermi_level_below_the_valence_band_top_eV": {"300 K": [-0.13, -0.07, -0.01, 0.08], "600 K": [-0.34, -0.22, -0.1, 0.04], "900 K": [-0.57, -0.39, -0.21, -0.02]}, "conductivity_mass_in_electron_masses": {"300 K": [3.2, 3.2, 3.3, 3.9], "600 K": [5.0, 5.0, 5.1, 6.1], "900 K": [7.8, 7.8, 7.9, 9.1]}, "seebeck_mass_in_electron_masses": {"300 K": [3.8, 3.8, 3.8, 3.5], "600 K": [3.4, 3.4, 3.4, 3.1], "900 K": [3.2, 3.2, 3.2, 3.0]}, "highest_power_factor_over_relaxation_time_1e10_W_per_m_K2_s": {"300 K": 8.6, "600 K": 11, "900 K": 12}, "doping_at_that_power_factor_per_cm3": {"300 K": 4e+20, "600 K": 6e+20, "900 K": 1e+21}, "seebeck_coefficient_at_that_power_factor_microvolt_per_K": {"300 K": 163, "600 K": 190, "900 K": 194}, "gap_of_these_bands_eV": 4.68}, "ground_state": {"method": "r²SCAN+rVV10", "program": "our DFT code", "energy_above_hull_meV_per_atom": 38, "magnetic_order_without_4f_moments": "none"}, "notes_on_the_results": {"notes": ["The bands have a gap of 4.68 eV, against a gap of 4.87 eV without spin–orbit coupling. The 4f electrons of Sm are held in the core. That leaves out their moments, which would scatter the carriers, and their levels, which may lie in the gap and trap them.", "Within 0.3 eV of their top, the valence bands have maxima at Γ (one valley, shared by 2 bands) and at Γ (one valley, 0.20 eV lower).", "The highest power factor is sought among the dopings of 10¹⁷ to 10²¹ per cm³ that give the coefficient the carriers' own sign, and leave the Fermi level within 0.5 eV of the gap. At 900 K it is still rising at one of those limits.", "The remaining notes are on the crystal's structure and ground state.", "Another structure of this formula, one built by analogy with a form of Na₃GdBr₆, in space group R3, lies 13 meV per atom below the crystal."]}, "run_times": {"this_property": ["VASP, r²SCAN single point, 2 runs (10 atoms): 68 s (16 k-points, light settings) and 2.6 min (4×4×4 k-mesh) on 4 vCPUs (AMD EPYC).", "VASP, r²SCAN single point with band energies (10 atoms, 50 k-points, bands at 102 k-points): 6.1 min on 16 vCPUs (AMD EPYC).", "VASP, r²SCAN+SOC single point with band energies, 2 runs (10 atoms, 50 k-points): 15 min (bands at 23 k-points) and 30 min (bands at 83 k-points) on 16 vCPUs (AMD EPYC).", "BoltzTraP2, band interpolation and Boltzmann transport (10 atoms, 14 bands, 66 irreducible k-points): 5 s on 4 vCPUs (Intel Xeon).", "BoltzTraP2, band interpolation and search for valleys (10 atoms, 14 bands, 66 irreducible k-points): 2 s on 4 vCPUs (Intel Xeon).", "Together these used 14 vCPU-hours."]}}